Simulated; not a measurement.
{"formula": "LiBaF3", "space_group": "Pm-3m", "property": "the electronic and static permittivities, Born charges and optical vibrations at Γ", "method": {"name": "the dielectric response, starting from the crystal as relaxed in r²SCANh", "program": "our DFT code", "run_in": "r²SCANh", "as_run": ["Our DFT code calculated the response to a field and the vibrations at Γ by perturbation theory in r²SCANh, for the relaxed crystal."], "by_quantity": ["birefringence: r²SCANh, of the electrons alone, at long wavelengths; in size", "refractive index: r²SCANh, of the electrons alone, at long wavelengths"], "in_general": "Perturbation theory gives the electronic permittivity and, except in most magnets, the Born charges. Where it can't take the ground state's functional, another stands in. Harmonic vibrations give the ions' part. Against measurements, r²SCAN's electronic permittivity was typically 5% off (HSE06's 2%), at worst 31% high or 66% low, and the top frequency 3%. Across 120 crystals, r²SCAN's static permittivity was typically 4% off below 20, and 21% above. Our DFT code gives the electrons' response and force constants. A repeat uses VASP. Our own scripts take slopes where runs give only forces or Berry phases, impose symmetry and sum rules, find the modes, and apply Gonze and Lee's formulas."}, "notes": ["Our DFT code calculated the response to a field and the vibrations at Γ by perturbation theory in r²SCANh, for the relaxed crystal."], "structure": {"cell": {"a": 3.974}, "sites": [["Li", "1a", 0, 0, 0], ["Ba", "1b", 0.5, 0.5, 0.5], ["F", "3d", 0.5, 0, 0]], "relaxed_in": "r²SCANh", "starting_structure": "a calculated one from the Materials Project"}, "values": {"electronic_permittivity": 2.45, "static_permittivity": 12.7, "refractive_index": 1.565, "birefringence": 0, "lowest_optical_vibration_at_Γ_in_cm⁻¹": 140, "highest_vibration_at_Γ_without_the_longitudinal_shift_in_cm⁻¹": 381, "highest_vibration_at_Γ_with_the_longitudinal_shift_in_cm⁻¹": 506}, "notes_on_the_results": {"notes": ["Electronic permittivity ε∞, with the ions held: 2.45. Well below the gap and above the vibrations, the mean gives a refractive index of 1.565.", "Born charges in e, as means over directions: Li +1.05, Ba +2.72, F −1.26 (principal values −1.37, −1.37 and −1.03).", "Static permittivity, with the ions free and the cell held: 12.7. Of the 10.2 that the ions add to the mean, 8.92 comes from the vibration at 140 cm⁻¹ (kinetic energy 66% F and 31% Ba) and 1.27 from that at 381 cm⁻¹ (94% Li). The polar vibrations' mean frequency, weighted by what each adds and taken over inverse squares, is 149 cm⁻¹.", "Optical vibrations at Γ, without the longitudinal shift, in cm⁻¹: 140* (×3), 197 (×3), 326* (×3), 381* (×3). Those marked * are infrared-active. The lowest one's kinetic energy is 66% F and 31% Ba, and the highest one's 94% Li. With the field that a long polar wave brings, the highest frequency in any direction is 506 cm⁻¹, and that vibration's kinetic energy is 66% Li and 31% F."]}, "run_times": {"this_calculation": ["Our DFT code, r²SCANh DFPT Γ-point phonons with their ground state (5 atoms, 128 k-points): 2.1 min on 16 vCPUs (Intel Xeon).", "Our DFT code, r²SCANh single point (5 atoms, 54 k-points): 7 s on 16 vCPUs (AMD EPYC).", "Our DFT code, r²SCANh DFPT permittivity and Born charges with their ground state (5 atoms, 54 k-points): 9 s on 16 vCPUs (AMD EPYC).", "Together these used 39 vCPU-minutes."]}}